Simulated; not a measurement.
{"formula": "Sr2HgAs2", "space_group": "Cmc2_1", "property": "band gap", "method": {"name": "HSE06, without phonons or spin–orbit coupling, but for the values that name the coupling", "program": "dft", "known_error": "In our tests on 27 semiconductors to which it gave under 1 eV, HSE06 missed the measured gap by 0.2 eV on average."}, "notes": ["The change that spin–orbit coupling makes to the gap is from HSE06 made self-consistent with it."], "values": {"band_gap_eV": 0.7, "gap_type": "direct", "valence_top_at": "Γ", "conduction_bottom_at": "Γ", "least_direct_gap_eV": 0.7, "band_gap_with_spin_orbit_eV": 0.65, "least_direct_gap_with_spin_orbit_eV": 0.65}, "structure": {"cell": {"a": 4.449, "b": 16.905, "c": 7.545}, "sites": [["Sr", "4a", 0, 0.0319, 0], ["Sr", "4a", 0, 0.2027, 0.3463], ["Hg", "4a", 0, 0.4032, 0.1594], ["As", "4a", 0, 0.1761, 0.7573], ["As", "4a", 0, 0.4346, 0.7912]], "relaxed_in": "r²SCAN+rVV10", "starting_structure": "a calculated one, made by putting other elements into a structure from the Materials Project or the Crystallography Open Database and relaxing it with the learned potential PET-OMat"}, "ground_state": {"method": "r²SCAN+rVV10", "program": "dft", "energy_above_hull_meV_per_atom": 0, "band_gap_eV": 0.41, "band_gap_with_spin_orbit_eV": 0.38, "magnetic_order": "none"}, "notes_on_the_results": {"notes": ["The coupling changes the ground state's gap by at most a third, and on average narrows its direct gaps by under a third of the least one, so the bands are taken not to be inverted by it."]}, "run_times": {"this_property": ["HSE06 single point (10 atoms, 48 k-points): 24 s on 16 vCPUs (Intel Xeon).", "HSE06 single point with band energies (10 atoms, 45 k-points, bands at 2 k-points): 25 s on 16 vCPUs (Intel Xeon 6975P-C).", "HSE06+SOC single point (10 atoms, 45 k-points): 2.4 min on 16 vCPUs (AMD EPYC).", "Together these used 51 vCPU-minutes."]}}